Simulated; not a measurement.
{"property": "the formation energy of a kink in a step, from a kinked vicinal face", "crystal": "bcc W", "terrace": "(110)", "step": "the step along [1-11]", "kinked_faces": "(13 11 -4) and (11 7 -2)", "series": ["Kinks in the step along [1-11] on W(110), by the kinks' spacing", "Kinks every 3 periods in the step along [1-11] between the (110) terraces of bcc crystals, by the crystal"], "method": "Plane-wave PAW DFT in VASP 6.6.1, in r²SCAN+rVV10, PBEsol, RPBE and LDA, with the dataset W_sv (made for PBE), a cutoff of 400 eV and 0.3 eV of first-order Methfessel–Paxton smearing, from which the energies are extrapolated to none. In rVV10, b is 11.95. PBEsol relaxed the atoms, keeping their symmetry, until no force passed 0.008 eV/Å, with rough real-space projectors and at least 8 k-points in the whole zone. Each method's energy is a single point on that structure, stretched to the method's own bulk lattice, on at least 45 k-points in PBEsol and as dense a mesh in the others. Each slab's energy includes a small correction for the truncation of its Ewald sum. The runs have no spin. There is no spin–orbit, zero-point or thermal term. No reconstruction was tried, though some real faces and edges have one.", "definitions": "At a kink a step moves sideways by one row of atoms. Its energy is that of a vicinal face with regularly kinked steps, less that of its terraces, from flat slabs, and less that of the same length of straight step, from a vicinal face with nearly the same terraces' width and thickness. It includes the kinks' interaction at this spacing. This step has 2 sorts of kink, and the value is their mean, which is half the energy of making a pair. The energy of one that turns one way, against one that turns the other, depends on our measuring the step's length by perpendicular projection. The distance between thermal kinks is an estimate for independent single kinks with no vibrational entropy: a × (1 + exp(ε/kT)/2), where a is the spacing of the edge's atoms and ε is the kink's energy. Each slab was cut from the bulk crystal with a centre of inversion, so that its two faces are alike, and no atom is held. Lengths are in Å, and atoms are listed from the outermost in. Neighbours are those within 3.28 Å as cut. An atom's move and the mean change in its distances to them are from the slab as cut. Its d centre is the mean energy of its filled d states, relative to the Fermi level.", "kink_energy_meV": {"r²SCAN+rVV10": 471, "PBEsol": 454, "RPBE": 412, "LDA": 456}, "changes_in_PBEsol's_kink_energy_in_numerical_checks": {"slabs about 9.5 Å thick in place of 12.5": "+19 meV (4%)", "a k-mesh about 1.25 times as coarse each way": "-9 meV (2%)"}, "trial_with_spin": "In r²SCAN+rVV10, on the relaxation's k-mesh and begun with 1 μB on each transition-metal atom, a thinner kinked slab kept no moment over 0.05 μB.", "mean_distance_between_thermal_kinks_nm": {"25 °C": {"r²SCAN+rVV10": 13000000.0, "PBEsol": 6400000.0, "RPBE": 1300000.0, "LDA": 7000000.0}, "200 °C": {"r²SCAN+rVV10": 14000.0, "PBEsol": 9300.0, "RPBE": 3400.0, "LDA": 9800.0}, "400 °C": {"r²SCAN+rVV10": 460.0, "PBEsol": 340.0, "RPBE": 170.0, "LDA": 350.0}}, "straight_step's_energy_at_this_thickness_meV_per_period": {"r²SCAN+rVV10": 606, "PBEsol": 571, "RPBE": 504, "LDA": 568}, "in_PBEsol": {"kinked_slabs": [{"kinks'_spacing_ang": 9.1, "terraces'_mean_width_ang": 9.3, "missing_neighbours_per_kink_beyond_the_straight_step's": 1.33, "fall_in_the_kink's_energy_by_relaxation_meV": 230, "this_kink's_own_energy_meV": 313, "its_changes_in_numerical_checks": {"slabs about 9.5 Å thick in place of 12.5": "+53 meV (17%)", "a k-mesh about 1.25 times as coarse each way": "-8 meV (2%)"}, "face": "(13 11 -4)", "atoms": {"W": 67}, "thickness_in_the_terrace's_layers": 5.6, "cell_ang": [[9.47, 0.0, 0.0], [1.578, 9.203, 0.0], [0.0, 0.0, 23.9]], "upper_face's_atoms_that_lack_neighbours": ["W at 4.81 5.31 17.66; 7 neighbours; moved by +0.07 -0.11 -0.25; bonds -4.2%; d centre -2.17 eV", "W at 7.37 4.60 17.53; 8 neighbours; moved by +0.00 -0.10 -0.20; bonds -3.1%; d centre -2.33 eV", "W at 10.00 3.88 17.37; 8 neighbours; moved by +0.01 -0.09 -0.17; bonds -2.6%; d centre -2.25 eV", "W at 3.20 3.21 17.23; 9 neighbours; moved by +0.04 -0.04 -0.14; bonds -1.8%; d centre -2.40 eV", "W at 5.83 2.49 17.06; 10 neighbours; moved by +0.04 -0.03 -0.12; bonds -2.0%; d centre -2.58 eV", "W at 8.45 1.80 16.90; 10 neighbours; moved by +0.03 -0.01 -0.10; bonds -1.7%; d centre -2.52 eV", "W at 1.60 1.07 16.72; 10 neighbours; moved by +0.02 -0.02 -0.10; bonds -1.5%; d centre -2.49 eV", "W at 4.22 0.36 16.58; 10 neighbours; moved by +0.01 +0.00 -0.07; bonds -1.3%; d centre -2.44 eV", "W at 8.41 8.85 16.39; 10 neighbours; moved by -0.01 +0.01 -0.07; bonds -1.3%; d centre -2.44 eV", "W at 1.56 8.15 16.22; 10 neighbours; moved by -0.02 +0.03 -0.06; bonds -1.3%; d centre -2.43 eV", "W at 4.20 7.41 16.10; 11 neighbours; moved by +0.00 +0.01 +0.00; bonds -0.5%; d centre -2.58 eV", "W at 6.84 6.71 15.96; 12 neighbours; moved by +0.00 +0.03 +0.04; bonds -0.5%; d centre -2.69 eV", "W at 9.46 5.98 15.79; 12 neighbours; moved by -0.01 +0.02 +0.05; bonds -0.3%; d centre -2.65 eV", "W at 2.60 5.28 15.64; 13 neighbours; moved by -0.03 +0.05 +0.08; bonds -0.4%; d centre -2.79 eV"]}, {"kinks'_spacing_ang": 7.3, "terraces'_mean_width_ang": 8.7, "missing_neighbours_per_kink_beyond_the_straight_step's": 0.67, "fall_in_the_kink's_energy_by_relaxation_meV": 31, "this_kink's_own_energy_meV": 595, "its_changes_in_numerical_checks": {"slabs about 9.5 Å thick in place of 12.5": "-15 meV (3%)", "a k-mesh about 1.25 times as coarse each way": "-10 meV (2%)"}, "face": "(11 7 -2)", "atoms": {"W": 50}, "thickness_in_the_terrace's_layers": 5.6, "cell_ang": [[7.732, 0.0, 0.0], [3.866, 8.499, 0.0], [0.0, 0.0, 23.7]], "upper_face's_atoms_that_lack_neighbours": ["W at 9.04 4.46 17.50; 7 neighbours; moved by +0.02 -0.09 -0.22; bonds -3.7%; d centre -2.17 eV", "W at 6.51 3.62 17.29; 8 neighbours; moved by +0.07 -0.05 -0.18; bonds -3.0%; d centre -2.29 eV", "W at 3.92 2.77 17.09; 9 neighbours; moved by +0.06 -0.01 -0.14; bonds -1.9%; d centre -2.26 eV", "W at 1.34 1.93 16.89; 10 neighbours; moved by +0.05 +0.02 -0.10; bonds -1.7%; d centre -2.56 eV", "W at 6.49 1.04 16.68; 10 neighbours; moved by +0.04 +0.02 -0.08; bonds -1.4%; d centre -2.48 eV", "W at 3.89 0.18 16.46; 10 neighbours; moved by +0.02 +0.03 -0.06; bonds -1.1%; d centre -2.41 eV", "W at 5.16 7.79 16.22; 10 neighbours; moved by +0.00 +0.02 -0.06; bonds -0.8%; d centre -2.38 eV", "W at 10.28 6.91 16.03; 11 neighbours; moved by -0.03 +0.02 -0.01; bonds -0.5%; d centre -2.40 eV", "W at 7.72 6.02 15.84; 12 neighbours; moved by -0.01 +0.01 +0.04; bonds -0.4%; d centre -2.68 eV", "W at 5.15 5.15 15.60; 12 neighbours; moved by +0.00 +0.02 +0.04; bonds -0.2%; d centre -2.64 eV", "W at 2.58 4.26 15.32; 13 neighbours; moved by +0.01 +0.01 +0.00; bonds -0.8%; d centre -3.10 eV"]}], "straight_slab": {"terraces'_width_ang": 9.0, "face": "(4 3 -1)", "atoms": {"W": 20}, "thickness_in_the_terrace's_layers": 5.7, "cell_ang": [[2.734, 0.0, 0.0], [-0.911, 9.292, 0.0], [0.0, 0.0, 23.8]], "upper_face's_atoms_that_lack_neighbours": ["W at -0.40 5.10 17.60; 8 neighbours; moved by +0.06 -0.08 -0.19; bonds -2.7%; d centre -2.27 eV", "W at 1.42 2.66 17.07; 10 neighbours; moved by +0.06 -0.02 -0.09; bonds -1.6%; d centre -2.51 eV", "W at 0.45 0.19 16.48; 10 neighbours; moved by +0.00 +0.01 -0.06; bonds -1.2%; d centre -2.44 eV", "W at 1.35 6.99 15.98; 12 neighbours; moved by -0.01 +0.03 +0.05; bonds -0.2%; d centre -2.65 eV"]}}, "bulk_lattices_ang": {"r²SCAN+rVV10": {"a": 3.168}, "PBEsol": {"a": 3.156}, "RPBE": {"a": 3.198}, "LDA": {"a": 3.142}}, "run_times": ["r²SCAN+rVV10 fit of a bulk lattice, in VASP (1 atoms): 93 s on 16 vCPUs (AMD EPYC).", "PBEsol fit of a bulk lattice, in VASP (1 atoms): 35 s on 16 vCPUs (AMD EPYC).", "RPBE fit of a bulk lattice, in VASP (1 atoms): 32 s on 16 vCPUs (AMD EPYC).", "LDA fit of a bulk lattice, in VASP (1 atoms): 31 s on 16 vCPUs (AMD EPYC).", "PBEsol relaxation of a slab, in VASP, 11 runs (4 to 20 atoms): 113 to 1,343 s each on 16 vCPUs (AMD EPYC, Intel Xeon).", "r²SCAN+rVV10 single point of a slab, in VASP, 10 runs (4 to 20 atoms): 396 to 3,804 s each on 16 vCPUs (AMD EPYC, Intel Xeon).", "PBEsol relaxation of a slab, in VASP, 4 runs (38 to 67 atoms): 780 to 1,269 s each on 32 vCPUs (AMD EPYC).", "r²SCAN+rVV10 single point of a slab, in VASP, 3 runs (50 to 67 atoms): 1,006 to 10,346 s each on 32 vCPUs (AMD EPYC).", "PBEsol single point of a slab, in VASP, 12 runs (4 to 20 atoms): 134 to 1,195 s each on 16 vCPUs (AMD EPYC, Intel Xeon).", "PBEsol single point of a slab, in VASP, 6 runs (38 to 67 atoms): 1,488 to 4,144 s each on 32 vCPUs (AMD EPYC).", "RPBE single point of a slab, in VASP, 10 runs (4 to 20 atoms): 177 to 1,375 s each on 16 vCPUs (AMD EPYC, Intel Xeon).", "RPBE single point of a slab, in VASP, 2 runs (50 to 67 atoms): 4,802 to 6,564 s each on 32 vCPUs (AMD EPYC, Intel Xeon).", "LDA single point of a slab, in VASP, 10 runs (4 to 20 atoms): 132 to 1,572 s each on 16 vCPUs (AMD EPYC).", "LDA single point of a slab, in VASP, 2 runs (50 to 67 atoms): 2,603 to 4,051 s each on 32 vCPUs (AMD EPYC, Intel Xeon)."]}